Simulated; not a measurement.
{"formula": "Sn", "space_group": "P6_3/mmc", "property": "electric field gradients and quadrupole couplings", "method": {"name": "r²SCAN", "program": "dft", "known_error": "In our tests on 74 crystals, 83 quadrupole couplings of various elements lay typically 10% from the measured ones, and within 25% four times in five, though small ones can be far off."}, "notes": ["Spin–orbit coupling is left out, which can move the gradients at and beside Sn. In our tests it moved some heavy elements' by next to nothing, and Bi's in Bi₂Se₃ by over half.", "The remaining notes are on the crystal's structure and ground state.", "r²SCAN puts grey tin, the reference for Sn, about 0.1 eV per atom too far below white tin, the metal (against the real difference in Mehl et al., arXiv:2010.07168). So a metal's formation energy can be about 0.1 eV too high for each Sn atom, as our fit to measured intermetallics also finds, with a wide scatter. That changes its energy above the hull only where elemental Sn is a competing phase."], "caution": "The crystal's structure or ground state is in some doubt; see the notes after the results.", "values": {"sites": null}, "structure": {"cell": {"a": 3.367, "c": 11.06}, "sites": [["Sn", "2a", 0, 0, 0], ["Sn", "2c", "1/3", "2/3", 0.25]], "relaxed_in": "r²SCAN", "starting_structure": "a calculated one from the Open Quantum Materials Database"}, "ground_state": {"method": "r²SCAN", "program": "dft", "energy_above_hull_meV_per_atom": 247, "magnetic_order": "none"}, "notes_on_the_results": {"notes": ["The gradients are for atoms at rest. Vzz is the tensor's principal value of largest size, in 10²¹ V/m², and η its asymmetry. A site's number counts its element's sites in the structure's order. None is given as a value, since a gradient at Sn didn't settle.", "The gradient at Sn1 didn't settle, since its Vzz of about −0.99 changes by 0.28 on a coarser mesh of k-points.", "The gradient at Sn2 didn't settle, since its Vzz of about +0.61 changes by 0.23 on a coarser mesh of k-points.", "The remaining notes are on the crystal's structure and ground state.", "Another structure of this formula, a measured one (COD 9008568) in space group Fd-3m, lies 247 meV per atom below the crystal."]}, "run_times": {"this_property": ["r²SCAN single point with electric field gradients (4 atoms, 10,890 k-points): 22 s on 16 vCPUs (Intel Xeon).", "r²SCAN single point with electric field gradients (4 atoms, 4,608 k-points): 24 s on 4 vCPUs (Intel Xeon).", "Together these used 7.5 vCPU-minutes."]}}